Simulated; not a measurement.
{"material": "β-Al₀.₂₅In₀.₂₅Ga₁.₅O₃/β-In₀.₂₅Ga₁.₇₅O₃ on β-In₀.₂₅Ga₁.₇₅O₃(−201)", "family": "junctions of β-Ga₂O₃'s alloys", "design": {"substrate": "beta-In0.25Ga1.75O3", "face": "-201", "first": "beta-Al0.25In0.25Ga1.5O3", "second": "beta-In0.25Ga1.75O3"}, "junction": "β-Al₀.₂₅In₀.₂₅Ga₁.₅O₃/β-In₀.₂₅Ga₁.₇₅O₃ on β-In₀.₂₅Ga₁.₇₅O₃(−201)", "structure": "β-gallia", "substrate": "β-In₀.₂₅Ga₁.₇₅O₃", "face": "(−201)", "method": {"program": "dft", "version": "0.2.0 for most permittivities and relaxations of superlattices", "settings": "PAW at 520 eV. Each layer is relaxed in r²SCAN as a strained bulk crystal. Its band edges are those of a dielectric-dependent hybrid, which is PBE0 with its share of exact exchange set once to the inverse of the layer's electronic permittivity in r²SCAN. r²SCAN adds the shifts from a finer k-mesh and from spin–orbit coupling. The potentials at the atoms of an r²SCAN superlattice line up the two layers, whose middles are held while the interfaces relax, and the barriers are the mean of its two interfaces'."}, "check_against_measurements": {"summary": "The barrier for electrons was compared with 10 measured junctions of β-(Al,Ga)₂O₃ on β-Ga₂O₃ (Bhuiyan et al., 2020, 2021 and 2023; Wakabayashi et al., 2018), each a valence offset from photoemission plus measured gaps, with up to 52% Al, which was rounded to eighths. Its mean error was 0.07 eV in a value and 0.12 eV in a change between two junctions, but nine of the ten come from one laboratory and are uncertain by 0.15 to 0.2 eV, and four are on (100), which isn't offered here since its calculated value depends by up to 0.2 eV on where the alloy's cell is cut. The barrier for holes, on which the type of alignment rests, failed its check, and the face's effect, alloys with In or more Al, other substrates and the gaps are unchecked.", "properties": {"barrier for electrons": {"bar": "met", "least_change_taken_as_resolved": "0.2 eV"}}, "failed": {"barrier for holes": "an error in a change of 0.133 eV, against a bar of 0.06 and 0.125 for predicting no change"}}, "warnings": "An alloy is one small ordered cell, the interfaces are undoped, and the atoms don't vibrate. Whether a layer could be grown, or would relax its strain, separate or take another structure, is untested.", "definitions": "The barrier for electrons is the second layer's conduction edge less the first's, and that for holes is the first's valence edge less the second's. Of the four methods, the last is the result, and the only one that the check against measurements speaks of. The substrate only sets the lattice in the plane. Strain is positive under tension, against a lattice that in an alloy is interpolated linearly between calculated ones.", "barriers_from_the_first_layer_into_the_second_eV": {"r²SCAN": {"electrons": -0.134, "holes": 0.066}, "HSE06": {"electrons": -0.118, "holes": 0.068}, "dielectric-dependent hybrid": {"electrons": -0.145, "holes": 0.02}, "that hybrid with spin–orbit coupling": {"electrons": -0.145, "holes": 0.02}}, "calculated_alignment": "between straddling and staggered, as one barrier is under 0.1 eV", "layers": [{"material": "β-Al₀.₂₅In₀.₂₅Ga₁.₅O₃", "is_an_ordered_model_of_an_alloy": true, "strains_along_the_cell_vectors_in_the_plane_percent": [0.46, 0.52], "principal_strains_in_the_plane_percent": [0.46, 0.52], "strain_along_the_growth_percent": -0.41, "mean_bonds_A": {"In–O": 2.143, "Al–O": 1.959, "Ga–O": 2.014, "Ga–O in tetrahedra": 1.85}, "electronic_permittivity_r2scan": 3.72, "share_of_exact_exchange": 0.269, "orbitals_of_the_edges_r2scan": {"valence": {"O 2p": 0.985, "Ga 3d": 0.01}, "conduction": {"O 2s": 0.301, "O 2p": 0.036, "In 5s": 0.123, "Al 3s": 0.038, "Ga 4s": 0.488, "Ga 4p": 0.012}}, "gap_eV": {"r²SCAN": 2.85, "HSE06": 3.965, "dielectric-dependent hybrid": 4.88, "that hybrid with spin–orbit coupling": 4.881}, "structure_before_relaxing_A": {"symbols": ["O", "O", "O", "O", "O", "O", "O", "O", "O", "O", "O", "O", "In", "Al", "Ga", "Ga", "Ga", "Ga", "Ga", "Ga"], "cell": [[14.995654, 0.0, 0.0], [0.0, 3.086, 0.0], [3.438072, 0.0, 4.697088]], "positions": [[3.34031, 0.0, 1.019268], [10.838137, 1.543, 1.019268], [13.277747, 0.0, 1.033359], [5.77992, 1.543, 1.033359], [8.348933, 0.0, 1.244728], [15.84676, 1.543, 1.244728], [10.084792, 0.0, 3.452359], [2.586965, 1.543, 3.452359], [5.155979, 0.0, 3.663728], [12.653806, 1.543, 3.663728], [15.093416, 0.0, 3.67782], [7.595589, 1.543, 3.67782], [5.119151, 0.0, 0.028183], [12.616978, 1.543, 0.028183], [13.314575, 0.0, 4.668905], [5.816748, 1.543, 4.668905], [14.969703, 0.0, 1.808379], [7.471876, 1.543, 1.808379], [3.464023, 0.0, 2.888709], [10.96185, 1.543, 2.888709]]}, "structure_after_relaxing_A": {"symbols": ["O", "O", "O", "O", "O", "O", "O", "O", "O", "O", "O", "O", "In", "Al", "Ga", "Ga", "Ga", "Ga", "Ga", "Ga"], "cell": [[14.995654, 0.0, 0.0], [0.0, 3.086, 0.0], [3.48746, 0.0, 4.691613]], "positions": [[3.189008, 0.0, 1.061659], [10.974704, 1.543, 0.974389], [13.266024, 0.0, 0.961274], [5.903139, 1.543, 1.147926], [8.479477, 0.0, 1.249778], [15.754611, 1.543, 1.256645], [10.315821, 0.0, 3.382749], [2.520081, 1.543, 3.500031], [5.027711, 0.0, 3.709642], [12.791958, 1.543, 3.672412], [15.175167, 0.0, 3.678225], [7.503451, 1.543, 3.628267], [5.119848, 0.0, -0.00061], [12.618499, 1.543, -0.000707], [13.455967, 0.0, 4.674924], [5.713856, 1.543, 4.680873], [14.909708, 0.0, 1.810737], [7.598043, 1.543, 1.770041], [3.354319, 0.0, 2.926626], [11.159749, 1.543, 2.831252]]}}, {"material": "β-In₀.₂₅Ga₁.₇₅O₃", "is_an_ordered_model_of_an_alloy": true, "strains_along_the_cell_vectors_in_the_plane_percent": [0.0, 0.0], "principal_strains_in_the_plane_percent": [-0.0, 0.0], "strain_along_the_growth_percent": 0.03, "mean_bonds_A": {"In–O": 2.142, "Ga–O": 2.011, "Ga–O in tetrahedra": 1.848}, "electronic_permittivity_r2scan": 3.82, "share_of_exact_exchange": 0.262, "orbitals_of_the_edges_r2scan": {"valence": {"O 2p": 0.982, "Ga 4p": 0.007, "Ga 3d": 0.006}, "conduction": {"O 2s": 0.308, "O 2p": 0.014, "In 5s": 0.106, "Ga 4s": 0.559, "Ga 4p": 0.011}}, "gap_eV": {"r²SCAN": 2.783, "HSE06": 3.915, "dielectric-dependent hybrid": 4.756, "that hybrid with spin–orbit coupling": 4.757}, "structure_before_relaxing_A": {"symbols": ["O", "O", "O", "O", "O", "O", "O", "O", "O", "O", "O", "O", "In", "Ga", "Ga", "Ga", "Ga", "Ga", "Ga", "Ga"], "cell": [[14.995654, 0.0, 0.0], [0.0, 3.086, 0.0], [3.46135, 0.0, 4.729733]], "positions": [[3.345361, 0.0, 1.026352], [10.843188, 1.543, 1.026352], [13.282868, 0.0, 1.040541], [5.785041, 1.543, 1.040541], [8.355102, 0.0, 1.253379], [15.852929, 1.543, 1.253379], [10.101902, 0.0, 3.476354], [2.604075, 1.543, 3.476354], [5.174136, 0.0, 3.689192], [12.671963, 1.543, 3.689192], [15.111643, 0.0, 3.703381], [7.613816, 1.543, 3.703381], [5.11929, 0.0, 0.028378], [12.617117, 1.543, 0.028378], [13.337713, 0.0, 4.701355], [5.839886, 1.543, 4.701355], [14.978665, 0.0, 1.820947], [7.480838, 1.543, 1.820947], [3.478339, 0.0, 2.908786], [10.976166, 1.543, 2.908786]]}, "structure_after_relaxing_A": {"symbols": ["O", "O", "O", "O", "O", "O", "O", "O", "O", "O", "O", "O", "In", "Ga", "Ga", "Ga", "Ga", "Ga", "Ga", "Ga"], "cell": [[14.995654, 0.0, 0.0], [0.0, 3.086, 0.0], [3.481851, 0.0, 4.731256]], "positions": [[3.206685, -0.0, 1.059394], [10.903146, 1.543, 0.997963], [13.280183, -0.0, 1.02944], [5.880425, 1.543, 1.167697], [8.443379, 0.0, 1.260191], [15.778235, 1.543, 1.264427], [10.295207, 0.0, 3.406928], [2.577216, 1.543, 3.489884], [5.056504, -0.0, 3.746156], [12.752542, 1.543, 3.714278], [15.132689, -0.0, 3.696684], [7.507068, 1.543, 3.657412], [5.129507, -0.0, -0.009239], [12.626587, 1.543, 0.000212], [13.410438, 0.0, 4.715072], [5.731563, 1.543, 4.720733], [14.944267, -0.0, 1.82943], [7.576245, 1.543, 1.7968], [3.408294, -0.0, 2.919248], [11.134867, 1.543, 2.84985]]}}], "superlattice": {"thicknesses_A": {"β-Al₀.₂₅In₀.₂₅Ga₁.₅O₃": 14.1, "β-In₀.₂₅Ga₁.₇₅O₃": 14.2}, "atoms_held": [1, 4, 7, 10, 13, 16, 19, 22, 25, 28, 31, 34, 37, 40, 43, 46, 49, 52, 55, 58, 61, 64, 67, 70, 73, 76, 79, 82, 85, 88, 91, 94, 97, 100, 103, 106, 109, 112, 115, 118], "structure_before_relaxing_A": {"symbols": ["O", "O", "O", "O", "O", "O", "O", "O", "O", "O", "O", "O", "O", "O", "O", "O", "O", "O", "O", "O", "O", "O", "O", "O", "O", "O", "O", "O", "O", "O", "O", "O", "O", "O", "O", "O", "In", "In", "In", "Al", "Al", "Al", "Ga", "Ga", "Ga", "Ga", "Ga", "Ga", "Ga", "Ga", "Ga", "Ga", "Ga", "Ga", "Ga", "Ga", "Ga", "Ga", "Ga", "Ga", "O", "O", "O", "O", "O", "O", "O", "O", "O", "O", "O", "O", "O", "O", "O", "O", "O", "O", "O", "O", "O", "O", "O", "O", "O", "O", "O", "O", "O", "O", "O", "O", "O", "O", "O", "O", "In", "In", "In", "Ga", "Ga", "Ga", "Ga", "Ga", "Ga", "Ga", "Ga", "Ga", "Ga", "Ga", "Ga", "Ga", "Ga", "Ga", "Ga", "Ga", "Ga", "Ga", "Ga", "Ga"], "cell": [[14.995654, 0.0, 0.0], [0.0, 3.086, 0.0], [5.912279, 0.0, 28.268607]], "positions": [[3.189008, 0.0, 1.061659], [6.676468, 0.0, 5.753272], [10.163928, 0.0, 10.444885], [10.974704, 1.543, 0.974389], [14.462164, 1.543, 5.666002], [2.95397, 1.543, 10.357615], [13.266024, 0.0, 0.961274], [1.75783, 0.0, 5.652887], [5.24529, 0.0, 10.3445], [5.903139, 1.543, 1.147926], [9.390599, 1.543, 5.839539], [12.878059, 1.543, 10.531152], [8.479477, 0.0, 1.249778], [11.966937, 0.0, 5.941391], [15.454397, 0.0, 10.633004], [0.758957, 1.543, 1.256645], [4.246417, 1.543, 5.948258], [7.733877, 1.543, 10.639871], [10.315821, 0.0, 3.382749], [13.803281, 0.0, 8.074362], [17.290741, 0.0, 12.765975], [2.520081, 1.543, 3.500031], [6.007541, 1.543, 8.191644], [9.495001, 1.543, 12.883257], [5.027711, 0.0, 3.709642], [8.515171, 0.0, 8.401255], [12.002631, 0.0, 13.092868], [12.791958, 1.543, 3.672412], [16.279418, 1.543, 8.364025], [4.771224, 1.543, 13.055638], [15.175167, 0.0, 3.678225], [3.666973, 0.0, 8.369838], [7.154433, 0.0, 13.061451], [7.503451, 1.543, 3.628267], [10.990911, 1.543, 8.31988], [14.478371, 1.543, 13.011493], [11.032127, 0.0, 28.267997], [8.607308, 0.0, 4.691003], [12.094768, 0.0, 9.382616], [18.530778, 1.543, 28.2679], [1.110305, 1.543, 4.690906], [4.597765, 1.543, 9.382519], [13.455967, 0.0, 4.674924], [16.943427, 0.0, 9.366537], [5.435233, 0.0, 14.05815], [5.713856, 1.543, 4.680873], [9.201316, 1.543, 9.372486], [12.688776, 1.543, 14.064099], [14.909708, 0.0, 1.810737], [3.401514, 0.0, 6.50235], [6.888974, 0.0, 11.193963], [7.598043, 1.543, 1.770041], [11.085503, 1.543, 6.461654], [14.572963, 1.543, 11.153267], [3.354319, 0.0, 2.926626], [6.841779, 0.0, 7.618239], [10.329239, 0.0, 12.309852], [11.159749, 1.543, 2.831252], [14.647209, 1.543, 7.522865], [3.139015, 1.543, 12.214478], [13.669065, 0.0, 15.134233], [17.150916, 0.0, 19.865489], [5.637113, 0.0, 24.596745], [6.369872, 1.543, 15.072802], [9.851723, 1.543, 19.804058], [13.333574, 1.543, 24.535314], [8.746909, 0.0, 15.104279], [12.22876, 0.0, 19.835535], [15.710611, 0.0, 24.566791], [16.342805, 1.543, 15.242536], [4.829002, 1.543, 19.973792], [8.310853, 1.543, 24.705048], [3.910105, 0.0, 15.33503], [7.391956, 0.0, 20.066286], [10.873807, 0.0, 24.797542], [11.244961, 1.543, 15.339266], [14.726812, 1.543, 20.070522], [18.208663, 1.543, 24.801778], [5.761933, 0.0, 17.481767], [9.243784, 0.0, 22.213023], [12.725635, 0.0, 26.944279], [13.039596, 1.543, 17.564723], [16.521447, 1.543, 22.295979], [20.003298, 1.543, 27.027235], [15.518884, 0.0, 17.820995], [19.000735, 0.0, 22.552251], [7.486932, 0.0, 27.283507], [8.219268, 1.543, 17.789117], [11.701119, 1.543, 22.520373], [15.18297, 1.543, 27.251629], [10.599415, 0.0, 17.771523], [14.081266, 0.0, 22.502779], [17.563117, 0.0, 27.234035], [17.969448, 1.543, 17.732251], [6.455645, 1.543, 22.463507], [9.937496, 1.543, 27.194763], [15.591887, 0.0, 14.0656], [4.078084, 0.0, 18.796856], [7.559935, 0.0, 23.528112], [8.093313, 1.543, 14.075051], [11.575164, 1.543, 18.806307], [15.057015, 1.543, 23.537563], [8.877164, 0.0, 18.789911], [12.359015, 0.0, 23.521167], [15.840866, 0.0, 28.252423], [16.193943, 1.543, 18.795572], [19.675794, 1.543, 23.526828], [8.161991, 1.543, 28.258084], [10.410993, 0.0, 15.904269], [13.892844, 0.0, 20.635525], [17.374695, 0.0, 25.366781], [18.038625, 1.543, 15.871639], [6.524822, 1.543, 20.602895], [10.006673, 1.543, 25.334151], [13.870674, 0.0, 16.994087], [17.352525, 0.0, 21.725343], [5.838722, 0.0, 26.456599], [6.601593, 1.543, 16.924689], [10.083444, 1.543, 21.655945], [13.565295, 1.543, 26.387201]]}, "structure_after_relaxing_A": {"symbols": ["O", "O", "O", "O", "O", "O", "O", "O", "O", "O", "O", "O", "O", "O", "O", "O", "O", "O", "O", "O", "O", "O", "O", "O", "O", "O", "O", "O", "O", "O", "O", "O", "O", "O", "O", "O", "In", "In", "In", "Al", "Al", "Al", "Ga", "Ga", "Ga", "Ga", "Ga", "Ga", "Ga", "Ga", "Ga", "Ga", "Ga", "Ga", "Ga", "Ga", "Ga", "Ga", "Ga", "Ga", "O", "O", "O", "O", "O", "O", "O", "O", "O", "O", "O", "O", "O", "O", "O", "O", "O", "O", "O", "O", "O", "O", "O", "O", "O", "O", "O", "O", "O", "O", "O", "O", "O", "O", "O", "O", "In", "In", "In", "Ga", "Ga", "Ga", "Ga", "Ga", "Ga", "Ga", "Ga", "Ga", "Ga", "Ga", "Ga", "Ga", "Ga", "Ga", "Ga", "Ga", "Ga", "Ga", "Ga", "Ga"], "cell": [[14.995654, 0.0, 0.0], [0.0, 3.086, 0.0], [5.912279, 0.0, 28.268607]], "positions": [[3.190937, 0.0, 1.055671], [6.676468, 0.0, 5.753272], [10.170757, 0.0, 10.43389], [10.980651, 1.543, 0.959702], [14.462164, 1.543, 5.666002], [2.95104, 1.543, 10.356], [13.276555, 0.0, 0.946605], [1.75783, 0.0, 5.652887], [5.241224, 0.0, 10.340509], [5.903584, 1.543, 1.140671], [9.390599, 1.543, 5.839539], [12.872304, 1.543, 10.535394], [8.482056, 0.0, 1.242798], [11.966937, 0.0, 5.941391], [15.448923, 0.0, 10.627825], [0.763532, 1.543, 1.249913], [4.246417, 1.543, 5.948258], [7.736335, 1.543, 10.644088], [10.315578, 0.0, 3.37642], [13.803281, 0.0, 8.074362], [17.278928, 0.0, 12.759926], [2.519749, 1.543, 3.497645], [6.007541, 1.543, 8.191644], [9.550948, 1.543, 12.859224], [5.026147, 0.0, 3.708772], [8.515171, 0.0, 8.401255], [12.034023, 0.0, 13.099992], [12.788658, 1.543, 3.66785], [16.279418, 1.543, 8.364025], [4.744524, 1.543, 13.069215], [15.174217, 0.0, 3.675146], [3.666973, 0.0, 8.369838], [7.106501, -0.0, 13.054951], [7.504288, 1.543, 3.62446], [10.990911, 1.543, 8.31988], [14.490174, 1.543, 13.012044], [11.032995, 0.0, 28.257802], [8.607308, 0.0, 4.691003], [12.098297, 0.0, 9.37526], [18.54267, 1.543, 28.255626], [1.110305, 1.543, 4.690906], [4.595005, 1.543, 9.378665], [13.45355, 0.0, 4.669383], [16.943427, 0.0, 9.366537], [5.396267, -0.0, 14.077712], [5.71344, 1.543, 4.677343], [9.201316, 1.543, 9.372486], [12.709444, 1.543, 14.07448], [14.915885, 0.0, 1.805123], [3.401514, 0.0, 6.50235], [6.883364, 0.0, 11.186742], [7.599575, 1.543, 1.762912], [11.085503, 1.543, 6.461654], [14.5702, 1.543, 11.1543], [3.353973, 0.0, 2.920835], [6.841779, 0.0, 7.618239], [10.377024, 0.0, 12.290678], [11.157271, 1.543, 2.819063], [14.647209, 1.543, 7.522865], [3.128087, 1.543, 12.211878], [13.667361, -0.0, 15.140152], [17.150916, 0.0, 19.865489], [5.630329, -0.0, 24.608149], [6.36323, 1.543, 15.088131], [9.851723, 1.543, 19.804058], [13.336607, 1.543, 24.53705], [8.736569, -0.0, 15.118618], [12.22876, 0.0, 19.835535], [15.715037, -0.0, 24.570534], [16.341761, 1.543, 15.24977], [4.829002, 1.543, 19.973792], [8.316569, 1.543, 24.700443], [3.906259, -0.0, 15.342106], [7.391956, 0.0, 20.066286], [10.87908, -0.0, 24.802603], [11.240668, 1.543, 15.346255], [14.726812, 1.543, 20.070522], [18.206571, 1.543, 24.79797], [5.762455, -0.0, 17.488415], [9.243784, 0.0, 22.213023], [12.737121, 0.0, 26.949914], [13.040214, 1.543, 17.567185], [16.521447, 1.543, 22.295979], [19.947898, 1.543, 27.052716], [15.520604, -0.0, 17.822158], [19.000735, 0.0, 22.552251], [7.45589, -0.0, 27.276779], [8.22259, 1.543, 17.793895], [11.701119, 1.543, 22.520373], [15.208891, 1.543, 27.239162], [10.600279, -0.0, 17.774904], [14.081266, 0.0, 22.502779], [17.610267, 0.0, 27.240807], [17.968582, 1.543, 17.736326], [6.455645, 1.543, 22.463507], [9.925618, 1.543, 27.194058], [15.591106, -0.0, 14.07536], [4.078084, 0.0, 18.796856], [7.556721, -0.0, 23.534894], [8.081537, 1.543, 14.087507], [11.575164, 1.543, 18.806307], [15.059698, 1.543, 23.541178], [8.879612, -0.0, 18.795197], [12.359015, 0.0, 23.521167], [15.879286, 0.0, 28.233278], [16.194159, 1.543, 18.799393], [19.675794, 1.543, 23.526828], [8.141517, 1.543, 28.248323], [10.404639, -0.0, 15.909704], [13.892844, 0.0, 20.635525], [17.380379, -0.0, 25.373924], [18.036355, 1.543, 15.879032], [6.524822, 1.543, 20.602895], [10.00919, 1.543, 25.332958], [13.871207, -0.0, 16.999973], [17.352525, 0.0, 21.725343], [5.791326, -0.0, 26.476178], [6.604085, 1.543, 16.937083], [10.083444, 1.543, 21.655945], [13.575995, 1.543, 26.389974]]}}, "run_times": ["r²SCAN relaxation of a strained layer in the DFT code, 2 runs (20 atoms): 65 to 70 s each on 16 vCPUs (Intel Xeon).", "r²SCAN bands and permittivity of a strained layer in the DFT code, 2 runs (20 atoms): 94 to 97 s each on 16 vCPUs (Intel Xeon).", "r²SCAN, HSE06, dielectric-dependent hybrid and spin–orbit levels of a strained layer in the DFT code, 2 runs (20 atoms): 73 to 138 s each on 16 vCPUs (Intel Xeon).", "r²SCAN relaxation of the superlattice (120 atoms): 137 s on 16 vCPUs (AMD EPYC)."]}